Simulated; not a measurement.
{"formula": "Zn3(AsO4)2", "space_group": "C2/c", "property": "relaxed structure and formation energy", "method": {"name": "r²SCAN", "program": "dft", "known_error": "On oxides and halides in our tests, it missed measured formation enthalpies by 0.07 eV per atom and volumes by 1% on average. Its competing phases and elements may have used any of our builds. Put on one zero, their energies agreed within 0.13 meV per atom in nine of ten, but about one magnetic run in fifty ended in another state."}, "notes": ["The hull is built from a list of measured and predicted phases of these elements, in the same method. Most of those were relaxed by a learned potential and then loosely by DFT, which in a few left the potential's cell as it was.", "A label such as Zn1 counts that element's sites, in the structure's order.", "The formation energy is relative to hcp Zn, black As (not its usual form) and O₂ molecules.", "The gap in r²SCAN is typically 20 to 30% too narrow, by our tests."], "structure": {"cell": {"a": 8.408, "b": 5.918, "c": 14.674, "beta": 107.53}, "sites": [["Zn", "4e", 0, 0.2506, 0.25], ["Zn", "8f", 0.2552, 0.0646, 0.932], ["As", "8f", 0.1515, 0.0796, 0.6298], ["O", "8f", 0.0267, 0.0333, 0.3567], ["O", "8f", 0.1003, 0.319, 0.567], ["O", "8f", 0.2089, 0.3934, 0.2615], ["O", "8f", 0.2262, 0.1073, 0.0642]], "relaxed_in": "r²SCAN", "before_relaxation": {"source": "a guess, made by putting other elements into another crystal's structure, and relaxing or resizing it with learned potentials", "space_group": "C2/c", "cell": {"a": 8.454, "b": 5.811, "c": 15.452, "beta": 105.51}, "sites": [["Zn", "4e", 0, 0.2382, 0.25], ["Zn", "8f", 0.2337, 0.0597, 0.9342], ["As", "8f", 0.1594, 0.0821, 0.6298], ["O", "8f", 0.0191, 0.0267, 0.3532], ["O", "8f", 0.1121, 0.3285, 0.5727], ["O", "8f", 0.2022, 0.4033, 0.2701], ["O", "8f", 0.2181, 0.1092, 0.0604]]}}, "values": {"formation_energy_eV_per_atom": -1.525, "energy_above_hull_meV_per_atom": 0, "cohesive_energy_eV_per_atom": 4.05, "band_gap_eV": 3.15, "gap_is_direct": true, "least_direct_gap_eV": 3.15, "density_g_per_cm3": 4.52, "volume_Å3_per_atom": 13.39, "magnetic_order": "none", "dimensions_of_bonding": 3, "is_polar": false, "nearest_neighbours_Å": {"As–O": 1.67, "Zn–O": 1.89}, "neighbours": {"Zn1 and Zn2": "4 O at 1.89 to 2.04 Å [ZnO₄, with angles of 83 to 136°]", "As": "4 O (1 at 1.67, 1 at 1.68 and 2 at 1.71 Å) [AsO₄ tetrahedron, angles 107 to 116°]", "O1 and O4": "1 As at 1.71 Å and 2 Zn at 1.95 to 2.04 Å", "O2 and O3": "1 As at 1.67 to 1.68 Å and 1 Zn at 1.89 to 1.91 Å (As–O–Zn 119 to 126°)"}, "shortest_distances_of_other_pairs_Å": {"Zn–Zn": 2.98}, "lowest_mixture_of_other_formulas": [{"formula": "Zn4O(AsO4)2", "space_group": "P2_1/c", "share_of_atoms": 0.577, "formation_energy_eV_per_atom": -1.543, "structure_is_from": "the Materials Project"}, {"formula": "Zn2As2O7", "space_group": "C2/c", "share_of_atoms": 0.423, "formation_energy_eV_per_atom": -1.481, "structure_is_from": "the Materials Project"}], "energy_above_that_mixture_meV_per_atom": -8}, "measured": ["Measured on Zn3(AsO4)2 (phase not stated): density 4.913 g/cm³ (288 K).", "Measured on Zn3As2O8 (P21/c): volume 11.87 Å³/atom (diffraction)."], "notes_on_the_results": {"notes": ["DFT reaches this structure both by itself and after a learned potential has taken the relaxation's first steps. No distortion of lower symmetry was looked for, except any that an order of spins or orbitals brings, so the crystal may be unstable against one.", "Through its 4 O, Zn1 shares corners with 2 Zn (Zn–O–Zn 119°) and 4 As. Through its 4 O, Zn2 shares an edge with 1 Zn, and corners with 1 Zn (Zn–O–Zn 119°) and 4 As. Through its 4 O, As shares corners with 6 Zn.", "Another structure of this formula, a measured one (COD 2002759) in space group P2_1/c, lies 5 meV per atom below the crystal, which counts as a tie, and its volume is about 8% smaller.", "No moments survive from a start with parallel spins.", "The band gap is direct, at Γ."]}, "run_times": {"relaxation_and_ground_state": ["The learned potential PET-MAD, first guess at the structure, which DFT may not use (26 atoms): 15 s on 4 vCPUs (Intel Xeon).", "r²SCAN single point, 2 runs (26 atoms): 8 s (36 k-points, spin-polarised) and 11 s (120 k-points) on 16 vCPUs (AMD EPYC).", "r²SCAN single point (26 atoms, 24 k-points, spin-polarised): 24 s on 4 vCPUs (AMD EPYC).", "r²SCAN relaxation, 2 runs (26 atoms): 10 s (15 k-points, 6 steps) and 21 s (36 k-points, 10 steps) on 16 vCPUs (AMD EPYC).", "r²SCAN single point with band energies (26 atoms, 24 k-points, bands at 78 k-points): 13 s on 16 vCPUs (AMD EPYC).", "r²SCAN single point with band energies (26 atoms, 24 k-points, bands at 5 k-points): 11 s on 4 vCPUs (AMD EPYC).", "Together these used 20 vCPU-minutes."]}}